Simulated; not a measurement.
{"material": "amorphous Tm₀.₉Nb₀.₁O₁.₆ on Ge", "family": "amorphous insulators on silicon, germanium and other cubic channels", "design": {"channel": "Ge", "host": "Tm", "guest": "Nb", "share": 0.1, "nitrogen": 0}, "what": "one periodic stack of amorphous Tm₀.₉Nb₀.₁O₁.₆ and Ge(001), with two interfaces", "formula": "Nb5Tm41Ge88O90", "method": "A stack is periodic, with two abrupt interfaces on Ge(001), and has no native oxide, interlayer, hydrogen or fixed charge. The insulator has just enough extra anions to take the electrons of the faces' cut bonds. The insulator was melted and quenched between the faces by the learned potential PET-MAD, with every mass set to 25 u, under restraints that keep the channel whole, its back bonds free of anions, the anions apart and the film unpolarised. Then r²SCAN relaxed it for up to about eight steps at one k-point, with the channel's inner planes held, and lined up the two sides by the potentials at their atoms. The insulator's edges are medians over 6 cells of the glass alone, which PET-MAD quenched and r²SCAN relaxed. They are from PBE0 with 1/ε∞ of exact exchange, in one snapshot of PET-MAD's zero-point and 300 K vibrations. The channel's edges are HSE06's at r²SCAN's lattice, with the valence edge raised as spin–orbit coupling raises r²SCAN's. The code is our DFT code, but for the channel's lattice and spin–orbit shift and the glass's ε∞, which are VASP's.", "check_against_measurements": {"summary": "This method failed its check, against internal photoemission from one group on 12 channels and photoemission from seven groups on silicon. Between channels, a change in the insulator's conduction edge over the channel's valence edge was 0.68 eV off (root mean square), where 0.5 was allowed and predicting no change gives 0.70. A change of insulator was 0.69 eV off for electrons, against 0.64, and 0.87 for holes, against 0.92. Without silica, both were about twice as far off as predicting no change. Against internal photoemission, the conduction edges of insulators other than silica lay 0.5 eV too low on silicon, on average, and 0.5 eV too high on germanium. Barriers for holes were 0.7 eV too high on average, and Al₂O₃'s and HfO₂'s on silicon 0.9 to 2.3 eV too high. Nine of the alloy channels weren't compared, SiGe among them. The channel's gap, which the barrier for electrons subtracts, is unchecked, as are the density, the permittivity and the bonds.", "properties": {}}, "known_limit": "Where our DFT code holds a lanthanide's 4f shell in the core, it uses pslibrary's PAW files with an added f projector. That projector was set by agreement with VASP, so a repeat in VASP isn't wholly independent.", "caveats": ["The potential feels no long-range field, and it sets where the ions near the interface end up, and so the interface's dipole. Melting eight pairs again in r²SCAN moved their mean barriers by up to 0.7 eV, and the standard errors leave that out.", "A stack has a gap if r²SCAN gives it over 0.3 eV at its one k-point. The others are averaged in, and the mean is unsound if they are the majority.", "The learned potential treated Tm as Lu. DFT has Tm with its 4f shell in the core, so the edges leave out any 4f levels.", "By our own rule, a cell is partly crystallised if its cations' strongest Bragg peak is over half a perfect crystal's. Glassy ones have 0.15 to 0.4 of it, and some lie between.", "The hybrid's gaps of these glasses can miss those of real films by about 2 eV either way. Silica's is 9.9 eV against a measured 8.9 (Afanas'ev and Stesmans, 2000)."], "this_stack": {"electron_barrier_ev": 2.191, "hole_barrier_ev": 2.821, "r2scan_gap_at_one_k_point_ev": 0.933}, "mean_of_all_stacks": {"electron_barrier_ev": 2.517, "hole_barrier_ev": 2.496, "percent_with_a_gap": 90.0}, "partly_crystallised": false, "strongest_bragg_peak_of_the_cations": 0.323, "mean_atom_of_the_channel_faces": {"bonds_to_insulator_anions": 2.125, "bonds_to_insulator_cations": 0.0, "bonds_along_the_face": 0.0, "share_with_under_four_bonds": 0.0}, "largest_force_left_ev_angstrom": 0.127, "quench_ps": 14.4, "structure_from_learned_potential": {"lattice_angstrom": [[11.361, 0.0, 0.0], [0.0, 11.361, 0.0], [0.0, 0.0, 30.754]], "sites_fractional": [["Ge", 0.9889, 0.9906, 0.4552], ["Ge", 0.2798, 0.2812, 0.4623], ["Ge", 0.019, 0.5202, 0.4694], ["Ge", 0.2473, 0.7483, 0.4703], ["Ge", 0.4863, 0.9793, 0.4633], ["Ge", 0.7474, 0.2488, 0.4623], ["Ge", 0.4891, 0.4928, 0.4576], ["Ge", 0.7763, 0.775, 0.4614], ["Ge", 0.124, 0.3799, 0.4193], ["Ge", 0.3784, 0.1265, 0.4182], ["Ge", 0.1307, 0.8688, 0.4172], ["Ge", 0.3665, 0.6295, 0.4174], ["Ge", 0.6215, 0.3703, 0.415], ["Ge", 0.8683, 0.1254, 0.4138], ["Ge", 0.6283, 0.8759, 0.416], ["Ge", 0.8793, 0.6224, 0.4189], ["Ge", 0.0007, 0.2516, 0.3715], ["Ge", 0.2504, 0.0007, 0.3717], ["Ge", 0.0019, 0.7478, 0.3707], ["Ge", 0.2474, 0.5017, 0.3705], ["Ge", 0.4997, 0.2472, 0.3693], ["Ge", 0.7476, 0.0005, 0.3685], ["Ge", 0.499, 0.7488, 0.3714], ["Ge", 0.75, 0.4995, 0.3717], ["Ge", 0.125, 0.125, 0.3232], ["Ge", 0.375, 0.375, 0.3232], ["Ge", 0.125, 0.625, 0.3232], ["Ge", 0.375, 0.875, 0.3232], ["Ge", 0.625, 0.125, 0.3232], ["Ge", 0.875, 0.375, 0.3232], ["Ge", 0.625, 0.625, 0.3232], ["Ge", 0.875, 0.875, 0.3232], ["Ge", 0.0, 0.0, 0.2771], ["Ge", 0.25, 0.25, 0.2771], ["Ge", 0.0, 0.5, 0.2771], ["Ge", 0.25, 0.75, 0.2771], ["Ge", 0.5, 0.0, 0.2771], ["Ge", 0.75, 0.25, 0.2771], ["Ge", 0.5, 0.5, 0.2771], ["Ge", 0.75, 0.75, 0.2771], ["Ge", 0.125, 0.375, 0.2309], ["Ge", 0.375, 0.125, 0.2309], ["Ge", 0.125, 0.875, 0.2309], ["Ge", 0.375, 0.625, 0.2309], ["Ge", 0.625, 0.375, 0.2309], ["Ge", 0.875, 0.125, 0.2309], ["Ge", 0.625, 0.875, 0.2309], ["Ge", 0.875, 0.625, 0.2309], ["Ge", 0.0, 0.25, 0.1847], ["Ge", 0.25, 0.0, 0.1847], ["Ge", 0.0, 0.75, 0.1847], ["Ge", 0.25, 0.5, 0.1847], ["Ge", 0.5, 0.25, 0.1847], ["Ge", 0.75, 0.0, 0.1847], ["Ge", 0.5, 0.75, 0.1847], ["Ge", 0.75, 0.5, 0.1847], ["Ge", 0.125, 0.125, 0.1385], ["Ge", 0.375, 0.375, 0.1385], ["Ge", 0.125, 0.625, 0.1385], ["Ge", 0.375, 0.875, 0.1385], ["Ge", 0.625, 0.125, 0.1385], ["Ge", 0.875, 0.375, 0.1385], ["Ge", 0.625, 0.625, 0.1385], ["Ge", 0.875, 0.875, 0.1385], ["Ge", 0.996, 0.0057, 0.0913], ["Ge", 0.2534, 0.2453, 0.0919], ["Ge", 0.9981, 0.5012, 0.092], ["Ge", 0.2476, 0.7515, 0.0917], ["Ge", 0.494, 0.0071, 0.091], ["Ge", 0.7472, 0.2535, 0.0884], ["Ge", 0.4986, 0.4979, 0.0905], ["Ge", 0.7476, 0.7531, 0.095], ["Ge", 0.1277, 0.3764, 0.0486], ["Ge", 0.3793, 0.1323, 0.0399], ["Ge", 0.1165, 0.8725, 0.047], ["Ge", 0.3674, 0.6222, 0.046], ["Ge", 0.6194, 0.3759, 0.0398], ["Ge", 0.8773, 0.1338, 0.0415], ["Ge", 0.6268, 0.88, 0.05], ["Ge", 0.8643, 0.6258, 0.0495], ["Ge", 0.0243, 0.252, 0.9968], ["Ge", 0.2236, 0.0072, 0.999], ["Ge", 0.9715, 0.762, 0.004], ["Ge", 0.2534, 0.4864, 0.9985], ["Ge", 0.4838, 0.2802, 0.9831], ["Ge", 0.7698, 0.9779, 0.0017], ["Ge", 0.5118, 0.7421, 0.0075], ["Ge", 0.7275, 0.5327, 0.9989], ["O", 0.0793, 0.6607, 0.8738], ["O", 0.1288, 0.6288, 0.4827], ["O", 0.8065, 0.5011, 0.9514], ["O", 0.3751, 0.3994, 0.9775], ["Tm", 0.8412, 0.6598, 0.6273], ["Tm", 0.011, 0.5245, 0.9197], ["Tm", 0.5701, 0.7105, 0.9088], ["Tm", 0.6159, 0.6378, 0.5548], ["O", 0.5586, 0.538, 0.8828], ["O", 0.2771, 0.9486, 0.656], ["O", 0.1431, 0.6546, 0.791], ["Tm", 0.9705, 0.7435, 0.7984], ["Tm", 0.1835, 0.495, 0.7515], ["O", 0.9958, 0.0017, 0.588], ["O", 0.3735, 0.6477, 0.8041], ["O", 0.7383, 0.7482, 0.5155], ["Tm", 0.3483, 0.2468, 0.7302], ["Tm", 0.3804, 0.4617, 0.9034], ["O", 0.3834, 0.8676, 0.4795], ["O", 0.0642, 0.3646, 0.7871], ["O", 0.0128, 0.7036, 0.9534], ["O", 0.0054, 0.2604, 0.5824], ["O", 0.5833, 0.1459, 0.8665], ["O", 0.8866, 0.8866, 0.4821], ["O", 0.5848, 0.7844, 0.7827], ["Tm", 0.121, 0.3538, 0.63], ["O", 0.7876, 0.0387, 0.8454], ["O", 0.208, 0.1211, 0.7488], ["O", 0.9533, 0.8632, 0.8496], ["O", 0.7808, 0.0504, 0.6726], ["Nb", 0.8039, 0.0897, 0.9027], ["O", 0.2477, 0.7551, 0.5288], ["O", 0.5279, 0.0016, 0.6012], ["O", 0.7247, 0.7742, 0.5959], ["O", 0.4338, 0.3193, 0.8508], ["O", 0.7934, 0.2451, 0.9081], ["O", 0.9795, 0.7475, 0.5838], ["O", 0.0517, 0.0671, 0.4972], ["O", 0.2713, 0.2748, 0.9002], ["Tm", 0.8728, 0.3796, 0.5557], ["O", 0.2107, 0.708, 0.6153], ["O", 0.4423, 0.146, 0.9526], ["Tm", 0.675, 0.8794, 0.8305], ["O", 0.8166, 0.6141, 0.7869], ["O", 0.7003, 0.3391, 0.6708], ["O", 0.0666, 0.8242, 0.6815], ["O", 0.3616, 0.6758, 0.8937], ["Tm", 0.8909, 0.4472, 0.6909], ["O", 0.344, 0.0567, 0.8741], ["O", 0.2573, 0.9919, 0.5729], ["O", 0.2246, 0.8427, 0.856], ["O", 0.5709, 0.5719, 0.4943], ["O", 0.3883, 0.3886, 0.4861], ["Tm", 0.6175, 0.3762, 0.6089], ["O", 0.5391, 0.3317, 0.9295], ["O", 0.1252, 0.1261, 0.8395], ["O", 0.8379, 0.3424, 0.4918], ["Tm", 0.7566, 0.1919, 0.7209], ["O", 0.954, 0.2801, 0.6694], ["O", 0.4836, 0.4828, 0.5785], ["O", 0.5419, 0.3318, 0.7402], ["O", 0.3101, 0.3764, 0.776], ["O", 0.129, 0.1324, 0.9858], ["Tm", 0.5041, 0.003, 0.7368], ["O", 0.1981, 0.5192, 0.9472], ["O", 0.8068, 0.3639, 0.7451], ["O", 0.2412, 0.2427, 0.5158], ["Tm", 0.6318, 0.5915, 0.8171], ["Tm", 0.1877, 0.9513, 0.7147], ["Nb", 0.2446, 0.6599, 0.8437], ["O", 0.6452, 0.1047, 0.7636], ["Nb", 0.61, 0.4522, 0.7073], ["O", 0.2067, 0.9545, 0.9426], ["O", 0.0308, 0.3055, 0.9432], ["O", 0.7415, 0.2433, 0.5836], ["Tm", 0.1318, 0.8885, 0.6163], ["Tm", 0.8962, 0.1341, 0.6227], ["O", 0.5042, 0.4797, 0.6636], ["Tm", 0.717, 0.7312, 0.7316], ["Tm", 0.3921, 0.8735, 0.5517], ["O", 0.5064, 0.2294, 0.5808], ["O", 0.9953, 0.5006, 0.5269], ["O", 0.5776, 0.5826, 0.7459], ["Tm", 0.4232, 0.7236, 0.7451], ["O", 0.9981, 0.5261, 0.633], ["O", 0.4155, 0.1304, 0.7856], ["O", 0.9634, 0.0533, 0.9088], ["Tm", 0.1383, 0.1478, 0.9126], ["Tm", 0.966, 0.0278, 0.8139], ["O", 0.5685, 0.8452, 0.6985], ["O", 0.5214, 0.0045, 0.5201], ["Tm", 0.1293, 0.1268, 0.5534], ["Nb", 0.442, 0.1875, 0.8917], ["Tm", 0.3741, 0.5977, 0.6214], ["O", 0.4693, 0.7272, 0.5856], ["O", 0.0608, 0.9142, 0.7694], ["Tm", 0.715, 0.4131, 0.8958], ["O", 0.4441, 0.1224, 0.6892], ["Tm", 0.8588, 0.8705, 0.5547], ["Tm", 0.2194, 0.3159, 0.8299], ["O", 0.5304, 0.8724, 0.8748], ["O", 0.746, 0.5693, 0.6852], ["Tm", 0.3631, 0.8794, 0.9044], ["O", 0.2546, 0.2327, 0.6054], ["O", 0.7166, 0.0194, 0.9493], ["O", 0.7508, 0.0163, 0.5806], ["O", 0.236, 0.4799, 0.5904], ["Tm", 0.6673, 0.9072, 0.6417], ["O", 0.6199, 0.6443, 0.9787], ["O", 0.7054, 0.7186, 0.8616], ["O", 0.4605, 0.8131, 0.9608], ["Tm", 0.0553, 0.2137, 0.7255], ["Tm", 0.5709, 0.2465, 0.8053], ["Tm", 0.0625, 0.831, 0.9014], ["O", 0.1907, 0.341, 0.6965], ["Tm", 0.2716, 0.0164, 0.8088], ["Tm", 0.3533, 0.349, 0.5596], ["O", 0.0187, 0.5521, 0.7216], ["Tm", 0.9164, 0.9388, 0.7111], ["O", 0.3438, 0.8976, 0.7557], ["O", 0.8948, 0.4625, 0.8712], ["O", 0.9089, 0.116, 0.754], ["Tm", 0.1203, 0.6283, 0.5588], ["Tm", 0.1165, 0.6506, 0.6733], ["O", 0.6904, 0.4027, 0.8248], ["O", 0.238, 0.4922, 0.8561], ["Nb", 0.623, 0.1127, 0.5597], ["O", 0.6681, 0.1647, 0.5025], ["O", 0.828, 0.8547, 0.7675], ["O", 0.0469, 0.0605, 0.6804], ["O", 0.7454, 0.5099, 0.5865], ["O", 0.2876, 0.6218, 0.7017], ["O", 0.8142, 0.803, 0.6756], ["Tm", 0.8827, 0.4405, 0.8031], ["O", 0.8758, 0.8738, 0.9827], ["Tm", 0.3698, 0.0871, 0.6264]]}, "structure_after_r2scan": {"lattice_angstrom": [[11.361, 0.0, 0.0], [0.0, 11.361, 0.0], [0.0, 0.0, 30.754]], "sites_fractional": [["Ge", 0.9908, 0.9931, 0.4526], ["Ge", 0.2824, 0.2839, 0.4603], ["Ge", 0.0216, 0.5227, 0.467], ["Ge", 0.2492, 0.751, 0.4673], ["Ge", 0.4878, 0.9819, 0.4607], ["Ge", 0.7504, 0.253, 0.4611], ["Ge", 0.492, 0.4943, 0.4555], ["Ge", 0.7778, 0.7776, 0.4589], ["Ge", 0.1255, 0.3808, 0.4186], ["Ge", 0.3798, 0.1289, 0.4173], ["Ge", 0.1314, 0.871, 0.4158], ["Ge", 0.3689, 0.6305, 0.4165], ["Ge", 0.6243, 0.3718, 0.414], ["Ge", 0.8695, 0.1282, 0.4131], ["Ge", 0.6296, 0.878, 0.4149], ["Ge", 0.8798, 0.6238, 0.4182], ["Ge", 0.0022, 0.2531, 0.3703], ["Ge", 0.2517, 0.0021, 0.3704], ["Ge", 0.0027, 0.7484, 0.3698], ["Ge", 0.2486, 0.5029, 0.3697], ["Ge", 0.5014, 0.2484, 0.3683], ["Ge", 0.749, 0.0021, 0.3676], ["Ge", 0.5001, 0.7501, 0.3702], ["Ge", 0.7518, 0.5009, 0.3704], ["Ge", 0.125, 0.125, 0.3232], ["Ge", 0.375, 0.375, 0.3232], ["Ge", 0.125, 0.625, 0.3232], ["Ge", 0.375, 0.875, 0.3232], ["Ge", 0.625, 0.125, 0.3232], ["Ge", 0.875, 0.375, 0.3232], ["Ge", 0.625, 0.625, 0.3232], ["Ge", 0.875, 0.875, 0.3232], ["Ge", 0.0, 0.0, 0.2771], ["Ge", 0.25, 0.25, 0.2771], ["Ge", 0.0, 0.5, 0.2771], ["Ge", 0.25, 0.75, 0.2771], ["Ge", 0.5, 0.0, 0.2771], ["Ge", 0.75, 0.25, 0.2771], ["Ge", 0.5, 0.5, 0.2771], ["Ge", 0.75, 0.75, 0.2771], ["Ge", 0.125, 0.375, 0.2309], ["Ge", 0.375, 0.125, 0.2309], ["Ge", 0.125, 0.875, 0.2309], ["Ge", 0.375, 0.625, 0.2309], ["Ge", 0.625, 0.375, 0.2309], ["Ge", 0.875, 0.125, 0.2309], ["Ge", 0.625, 0.875, 0.2309], ["Ge", 0.875, 0.625, 0.2309], ["Ge", 0.0, 0.25, 0.1847], ["Ge", 0.25, 0.0, 0.1847], ["Ge", 0.0, 0.75, 0.1847], ["Ge", 0.25, 0.5, 0.1847], ["Ge", 0.5, 0.25, 0.1847], ["Ge", 0.75, 0.0, 0.1847], ["Ge", 0.5, 0.75, 0.1847], ["Ge", 0.75, 0.5, 0.1847], ["Ge", 0.125, 0.125, 0.1385], ["Ge", 0.375, 0.375, 0.1385], ["Ge", 0.125, 0.625, 0.1385], ["Ge", 0.375, 0.875, 0.1385], ["Ge", 0.625, 0.125, 0.1385], ["Ge", 0.875, 0.375, 0.1385], ["Ge", 0.625, 0.625, 0.1385], ["Ge", 0.875, 0.875, 0.1385], ["Ge", 0.9982, 0.0037, 0.0914], ["Ge", 0.2542, 0.243, 0.0923], ["Ge", 0.0, 0.499, 0.0929], ["Ge", 0.2517, 0.7482, 0.092], ["Ge", 0.4955, 0.0047, 0.0911], ["Ge", 0.75, 0.2518, 0.089], ["Ge", 0.5012, 0.4951, 0.0906], ["Ge", 0.7477, 0.7521, 0.0953], ["Ge", 0.1295, 0.3738, 0.0489], ["Ge", 0.3801, 0.1298, 0.0401], ["Ge", 0.1196, 0.8687, 0.0477], ["Ge", 0.3725, 0.6191, 0.0453], ["Ge", 0.6229, 0.3722, 0.0396], ["Ge", 0.8788, 0.1313, 0.0411], ["Ge", 0.6248, 0.8749, 0.0489], ["Ge", 0.8661, 0.6232, 0.0508], ["Ge", 0.0302, 0.2462, 0.9968], ["Ge", 0.2254, 0.0045, 0.0007], ["Ge", 0.9732, 0.7584, 0.0064], ["Ge", 0.2627, 0.4775, 0.9994], ["Ge", 0.4893, 0.2701, 0.9844], ["Ge", 0.7709, 0.9725, 0.0033], ["Ge", 0.5189, 0.7325, 0.0049], ["Ge", 0.7335, 0.5281, 0.9994], ["O", 0.0971, 0.6463, 0.8846], ["O", 0.1312, 0.6313, 0.4798], ["O", 0.8156, 0.4887, 0.9534], ["O", 0.3845, 0.3926, 0.9777], ["Tm", 0.8445, 0.6666, 0.6254], ["Tm", 0.0143, 0.5088, 0.9262], ["Tm", 0.5753, 0.7003, 0.903], ["Tm", 0.6194, 0.6394, 0.5537], ["O", 0.5795, 0.5216, 0.8817], ["O", 0.2697, 0.9605, 0.6543], ["O", 0.0998, 0.6105, 0.803], ["Tm", 0.9585, 0.7363, 0.7927], ["Tm", 0.1987, 0.503, 0.7545], ["O", 0.9977, 0.0044, 0.5848], ["O", 0.3189, 0.6427, 0.792], ["O", 0.74, 0.7497, 0.5127], ["Tm", 0.3343, 0.24, 0.7273], ["Tm", 0.3952, 0.4517, 0.9031], ["O", 0.3852, 0.8692, 0.476], ["O", 0.0926, 0.3552, 0.7875], ["O", 0.0109, 0.6969, 0.9562], ["O", 0.0092, 0.262, 0.5804], ["O", 0.5791, 0.1257, 0.864], ["O", 0.8878, 0.8887, 0.4789], ["O", 0.5594, 0.8307, 0.7728], ["Tm", 0.1238, 0.356, 0.6294], ["O", 0.7955, 0.027, 0.8478], ["O", 0.1953, 0.1219, 0.7497], ["O", 0.9604, 0.8455, 0.8477], ["O", 0.7744, 0.0591, 0.6719], ["Nb", 0.818, 0.0705, 0.9054], ["O", 0.2506, 0.7578, 0.5256], ["O", 0.528, 0.0073, 0.5974], ["O", 0.7294, 0.7784, 0.5925], ["O", 0.4463, 0.3135, 0.8524], ["O", 0.8049, 0.2257, 0.9106], ["O", 0.9819, 0.7502, 0.5809], ["O", 0.0558, 0.0671, 0.4948], ["O", 0.2826, 0.2638, 0.9], ["Tm", 0.8762, 0.3823, 0.5556], ["O", 0.2152, 0.7135, 0.6119], ["O", 0.4515, 0.1327, 0.9541], ["Tm", 0.6621, 0.8904, 0.8252], ["O", 0.8248, 0.592, 0.7837], ["O", 0.7121, 0.354, 0.6731], ["O", 0.0619, 0.8263, 0.6771], ["O", 0.3756, 0.6591, 0.888], ["Tm", 0.8949, 0.4528, 0.6906], ["O", 0.3407, 0.0491, 0.8759], ["O", 0.2607, 0.9952, 0.5703], ["O", 0.223, 0.8293, 0.8575], ["O", 0.5718, 0.5716, 0.4932], ["O", 0.3899, 0.3914, 0.4835], ["Tm", 0.6205, 0.3785, 0.6098], ["O", 0.5458, 0.3172, 0.9302], ["O", 0.1264, 0.111, 0.8395], ["O", 0.8399, 0.3459, 0.4911], ["Tm", 0.7521, 0.1967, 0.723], ["O", 0.9615, 0.2901, 0.6648], ["O", 0.4891, 0.4871, 0.5787], ["O", 0.5892, 0.3381, 0.7439], ["O", 0.3337, 0.3764, 0.7728], ["O", 0.1348, 0.1291, 0.985], ["Tm", 0.5013, 0.997, 0.7351], ["O", 0.206, 0.5113, 0.9488], ["O", 0.8727, 0.3389, 0.7451], ["O", 0.2437, 0.2464, 0.5136], ["Tm", 0.6561, 0.5606, 0.8144], ["Tm", 0.1762, 0.9589, 0.7122], ["Nb", 0.2329, 0.6438, 0.8474], ["O", 0.6416, 0.0962, 0.7645], ["Nb", 0.6111, 0.4658, 0.7065], ["O", 0.2146, 0.949, 0.9446], ["O", 0.0355, 0.3039, 0.9441], ["O", 0.7407, 0.2481, 0.5818], ["Tm", 0.1332, 0.8905, 0.6128], ["Tm", 0.9064, 0.1352, 0.6247], ["O", 0.4987, 0.4745, 0.6643], ["Tm", 0.6964, 0.7469, 0.7269], ["Tm", 0.3949, 0.8769, 0.5487], ["O", 0.5075, 0.235, 0.5792], ["O", 0.9983, 0.5019, 0.5242], ["O", 0.5723, 0.5945, 0.748], ["Tm", 0.4095, 0.728, 0.7431], ["O", 0.9991, 0.5308, 0.6312], ["O", 0.4066, 0.1312, 0.7859], ["O", 0.9774, 0.0307, 0.9109], ["Tm", 0.1547, 0.1297, 0.9109], ["Tm", 0.9682, 0.0159, 0.8126], ["O", 0.5613, 0.85, 0.6896], ["O", 0.5226, 0.008, 0.517], ["Tm", 0.1316, 0.1306, 0.5512], ["Nb", 0.4479, 0.177, 0.8937], ["Tm", 0.3759, 0.6037, 0.6205], ["O", 0.473, 0.7316, 0.5835], ["O", 0.0502, 0.9007, 0.7651], ["Tm", 0.7308, 0.395, 0.8965], ["O", 0.4451, 0.1297, 0.6875], ["Tm", 0.8621, 0.8758, 0.5517], ["Tm", 0.2458, 0.3037, 0.827], ["O", 0.5278, 0.8666, 0.873], ["O", 0.7418, 0.5771, 0.6868], ["Tm", 0.3643, 0.8688, 0.9038], ["O", 0.2567, 0.2369, 0.6024], ["O", 0.7197, 0.0051, 0.9495], ["O", 0.7516, 0.0207, 0.5776], ["O", 0.2396, 0.4852, 0.5886], ["Tm", 0.6667, 0.9143, 0.6369], ["O", 0.6278, 0.6365, 0.9765], ["O", 0.6943, 0.7173, 0.8492], ["O", 0.4658, 0.7955, 0.9572], ["Tm", 0.0408, 0.2281, 0.728], ["Tm", 0.5707, 0.2381, 0.8056], ["Tm", 0.0616, 0.8245, 0.9029], ["O", 0.1906, 0.3373, 0.6957], ["Tm", 0.2721, 0.0105, 0.8083], ["Tm", 0.3572, 0.3545, 0.5578], ["O", 0.034, 0.5529, 0.7201], ["Tm", 0.9079, 0.9411, 0.7097], ["O", 0.3303, 0.9016, 0.7518], ["O", 0.9072, 0.4544, 0.8734], ["O", 0.9042, 0.1033, 0.7542], ["Tm", 0.1239, 0.6303, 0.5561], ["Tm", 0.1193, 0.6527, 0.6703], ["O", 0.714, 0.3789, 0.8254], ["O", 0.2532, 0.4764, 0.8556], ["Nb", 0.625, 0.1189, 0.5575], ["O", 0.6671, 0.1692, 0.4999], ["O", 0.8128, 0.85, 0.7658], ["O", 0.0317, 0.0665, 0.6783], ["O", 0.7481, 0.5142, 0.587], ["O", 0.2935, 0.6253, 0.6965], ["O", 0.8061, 0.8083, 0.6732], ["Tm", 0.9209, 0.4368, 0.8044], ["O", 0.8791, 0.8706, 0.9851], ["Tm", 0.3717, 0.0925, 0.6241]]}, "definitions": "The barrier for holes is the channel's valence edge less the insulator's, and that for electrons is the insulator's conduction edge less the channel's. By our own rule, the glass's valence edge passes over one filled level for every 20 anions, which in oxides usually puts it 0.2 to 0.7 eV under the highest, and with nitrogen can put it further. Its conduction edge passes over up to as many empty levels that are spread over fewer than ten atoms.", "run_times": ["r²SCAN and HSE06 on the channel's crystal in our DFT code (8 atoms): 44 s on 16 vCPUs (Intel Xeon).", "melt, quench and vibrations of the glass with PET-MAD, 6 runs (99 atoms): 1,556 to 1,687 s each on 4 vCPUs (AMD EPYC).", "r²SCAN relaxation of the glass in our DFT code, 6 runs (99 atoms): 271 to 730 s each on 16 vCPUs (AMD EPYC, Intel Xeon).", "levels of the glass in our DFT code, once with HSE06 and twice with dielectric-dependent PBE0, 6 runs (99 atoms): 265 to 635 s each on 16 vCPUs (AMD EPYC, Intel Xeon).", "melt and quench of the insulator on the channel with PET-MAD, 10 runs (224 atoms): 965 to 1,758 s each on 16 vCPUs (AMD EPYC).", "r²SCAN relaxation of the stack in our DFT code, 10 runs (224 atoms): 332 to 953 s each on 16 vCPUs (AMD EPYC, Intel Xeon)."]}